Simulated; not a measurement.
{"formula": "KNaSi2O5", "space_group": "P2_1/c", "property": "electric field gradients and quadrupole couplings", "method": {"name": "r²SCAN", "program": "dft", "known_error": "In our tests on 74 crystals, 83 quadrupole couplings of various elements lay typically 10% from the measured ones, and within 25% four times in five, though small ones can be far off."}, "notes": ["The gradients are for atoms at rest. Vzz is the tensor's principal value of largest size. A coupling is the size of eQVzz/h, for the isotope's tabulated quadrupole moment Q (Stone, IAEA, INDC(NDS)-0833, 2021). A site's number counts its element's sites in the structure's order.", "The remaining notes are on the crystal's structure and ground state.", "The gap in r²SCAN is typically 20 to 30% too narrow, by our tests."], "caution": "Some of these results are doubtful; see the notes after them.", "values": {"sites": {"K": {"Vzz_1e21_V_per_m2": -0.96, "asymmetry": 0.61, "isotope": "39K", "quadrupole_coupling_size_MHz": 1.39, "highest_NQR_line_MHz": 0.738}, "Na": {"Vzz_1e21_V_per_m2": -1.28, "asymmetry": 0.88, "Vzz_axis": "towards a neighbouring O", "isotope": "23Na", "quadrupole_coupling_size_MHz": 3.23, "highest_NQR_line_MHz": 1.81}, "Si1": {"Vzz_1e21_V_per_m2": -4.18, "asymmetry": 0.09}, "Si2": {"Vzz_1e21_V_per_m2": -4.8, "asymmetry": 0.06}, "O1": {"Vzz_1e21_V_per_m2": 8.07, "asymmetry": 0.31, "isotope": "17O", "quadrupole_coupling_size_MHz": 5.0, "highest_NQR_line_MHz": 1.47}, "O2": {"Vzz_1e21_V_per_m2": 3.65, "asymmetry": 0.21, "isotope": "17O", "quadrupole_coupling_size_MHz": 2.26, "highest_NQR_line_MHz": 0.671}, "O3": {"Vzz_1e21_V_per_m2": 3.99, "asymmetry": 0.12, "isotope": "17O", "quadrupole_coupling_size_MHz": 2.47, "highest_NQR_line_MHz": 0.739}, "O4": {"Vzz_1e21_V_per_m2": 7.53, "asymmetry": 0.39, "isotope": "17O", "quadrupole_coupling_size_MHz": 4.66, "highest_NQR_line_MHz": 1.36}, "O5": {"Vzz_1e21_V_per_m2": 8.0, "asymmetry": 0.32, "isotope": "17O", "quadrupole_coupling_size_MHz": 4.95, "highest_NQR_line_MHz": 1.46}}}, "structure": {"cell": {"a": 4.842, "b": 13.576, "c": 7.419, "beta": 91.31}, "sites": [["K", "4e", 0.2001, 0.2009, 0.2868], ["Na", "4e", 0.277, 0.5939, 0.9749], ["Si", "4e", 0.1951, 0.0488, 0.7824], ["Si", "4e", 0.2983, 0.6305, 0.5138], ["O", "4e", 0.1297, 0.5694, 0.6683], ["O", "4e", 0.2197, 0.7416, 0.4913], ["O", "4e", 0.2495, 0.0743, 0.5793], ["O", "4e", 0.2518, 0.5695, 0.3213], ["O", "4e", 0.3731, 0.1146, 0.9305]], "relaxed_in": "r²SCAN", "starting_structure": "a measured one from the Crystallography Open Database"}, "ground_state": {"method": "r²SCAN", "program": "dft", "energy_above_hull_meV_per_atom": 0, "magnetic_order": "none"}, "notes_on_the_results": {"notes": ["Where the asymmetry is near 1, Vzz's sign and axis say little."]}, "run_times": {"this_property": ["r²SCAN single point with electric field gradients (36 atoms, 80 k-points): 12 s on 16 vCPUs (AMD EPYC)."]}}